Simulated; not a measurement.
{"formula": "La8SiAs5", "space_group": "I-4", "property": "electric field gradients and quadrupole couplings", "method": {"name": "r²SCAN+rVV10", "program": "dft", "known_error": "In our tests on 74 crystals, 83 quadrupole couplings of various elements lay typically 10% from the measured ones, and within 25% four times in five, though small ones can be far off."}, "notes": ["The gradients are for atoms at rest. Vzz is the tensor's principal value of largest size. A coupling is the size of eQVzz/h, for the isotope's tabulated quadrupole moment Q (Stone, IAEA, INDC(NDS)-0833, 2021). A site's number counts its element's sites in the structure's order."], "caution": "Some of these results are doubtful; see the notes after them.", "structure": {"cell": {"a": 9.199, "c": 9.203}, "sites": [["La", "8g", 0.0659, 0.3167, 0.9428], ["La", "8g", 0.0681, 0.1818, 0.3058], ["Si", "2a", 0, 0, 0], ["As", "2c", 0, 0.5, 0.25], ["As", "8g", 0.1249, 0.2486, 0.6249]], "relaxed_in": "r²SCAN+rVV10", "starting_structure": "a calculated one from the Alexandria database"}, "values": {"sites": {"La1": {"Vzz_1e21_V_per_m2": -6.13, "asymmetry": 0.05, "isotope": "139La", "quadrupole_coupling_size_MHz": 30.5, "highest_NQR_line_MHz": 6.54}, "La2": {"Vzz_1e21_V_per_m2": -7.44, "asymmetry": 0.25, "isotope": "139La", "quadrupole_coupling_size_MHz": 37.1, "highest_NQR_line_MHz": 7.89}, "Si": {"Vzz_1e21_V_per_m2": 1.24, "asymmetry": 0.0}, "As1": {"Vzz_1e21_V_per_m2": 4.67, "asymmetry": 0.0, "Vzz_axis": "along c", "isotope": "75As", "quadrupole_coupling_size_MHz": 35.1, "highest_NQR_line_MHz": 17.6}, "As2": {"Vzz_1e21_V_per_m2": 5.13, "asymmetry": 0.15, "Vzz_axis": "at right angles to c", "isotope": "75As", "quadrupole_coupling_size_MHz": 38.6, "highest_NQR_line_MHz": 19.4}}}, "ground_state": {"method": "r²SCAN+rVV10", "program": "dft", "energy_above_hull_meV_per_atom": 16, "magnetic_order": "none"}, "notes_on_the_results": {"notes": ["By Löwdin's projections, As1's p orbital along the axis of Vzz holds 1.28 electrons, and the two across it 1.29 each on average; As2's p orbital along the axis of Vzz holds 1.28 electrons, and the two across it 1.29 each on average. These counts move charge from anions to cations, so they compare only between sites with like neighbours, and to about 0.03 electron. In our tests an imbalance of under 0.2 electron followed the gradient poorly.", "At La1, La2 and Si, a coarser mesh of k-points may change the gradient by up to a quarter, or by 0.04 × 10²¹ V/m² where it is small."]}, "run_times": {"this_property": ["r²SCAN+rVV10 single point with electric field gradients, 2 runs (14 atoms): 23 s (256 k-points) and 28 s (500 k-points) on 16 vCPUs (AMD EPYC).", "r²SCAN+rVV10 single point (14 atoms, 256 k-points): 30 s on 16 vCPUs (AMD EPYC).", "Together these used 22 vCPU-minutes."]}}